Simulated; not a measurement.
{"formula": "La2CdIn5", "space_group": "I4/mmm", "property": "optical response and colour of a metal", "method": {"name": "r²SCAN", "program": "dft", "known_error": "In our tests on 21 metals, its reflectance near 633 nm missed the measured one by 4 percentage points in the median, but by 19 to 28 in copper, TiN and AuAl₂, and in an earlier test by 38 in VN."}, "notes": ["The spectrum is that of independent particles, without local fields or spin–orbit coupling. The free electrons' damping isn't calculated, but taken as 0.1 eV. The transitions between bands are smeared by 0.1 eV, and their lifetimes, which would smooth peaks and dips, are left out.", "A reflectance is a flat surface's at normal incidence, and the colour is that of its mirror reflection in daylight. They and ε are means over polarisations. The film is free-standing and has that mean ε, and the sunlight is AM1.5G. The sphere is far smaller than the wavelength, and a value for a range is a mean over photon energy.", "r²SCAN misplaces the f levels of La, so the transitions from or to them are unreliable.", "The lowest plasmon is taken as the first energy at which ε₁ rises through zero with an ε₂ under 2, or under 5 if that zero is sharp. The strongest peak of energy loss can lie far higher. Over 8 eV ε₁ often grazes zero, so the plasmon can be many eV wide, and another zero could have counted. Its energy hasn't been tested against measurement."], "structure": {"cell": {"a": 6.741, "c": 9.454}, "sites": [["La", "4c", 0, 0.5, 0], ["Cd", "2a", 0, 0, 0], ["In", "2b", 0, 0, 0.5], ["In", "8f", 0.25, 0.25, 0.25]], "relaxed_in": "r²SCAN", "starting_structure": "a calculated one from the Alexandria database"}, "values": {"unscreened_plasma_energy_of_free_electrons_eV": 4.84, "polarisation_of_plasmon_and_onset": "none, as they are those of the mean ε", "lowest_plasmon_eV": 11.71, "interband_onset_eV": null, "reflectance_percent": {"450 nm": 68, "550 nm": 73, "633 nm": 75, "650 nm": 75}, "permittivity_at_633_nm": {"ε1": -20, "ε2": 21}, "interband_ε2": {"0.5 eV": 31, "0.75 eV": 34, "1 eV": 60, "1.25 eV": 59, "1.5 eV": 38, "2 eV": 19, "3 eV": 6.3, "5 eV": 8.1}, "plasmonic_quality_−ε1/ε2_at_633_nm": 0.95, "colour_CIELAB": {"L*": 89, "a*": -1, "b*": 5, "C*": 5}, "sunlight_absorbed_by_an_opaque_piece_percent": 29, "daylight_through_a_10_nm_film_percent": 24, "width_of_hyperbolic_range_eV": 0.0, "absorption_of_a_small_sphere_in_water_um2_per_um3": {"400 to 700 nm": 20, "700 to 1350 nm": 2.8}, "mean_interband_ε2_from_800_to_2500_nm": 47}, "ground_state": {"method": "r²SCAN", "program": "dft", "energy_above_hull_meV_per_atom": 23, "magnetic_order": "none"}, "notes_on_the_results": {"notes": ["The mean ε₁ first rises through zero at 0.74 eV, but with an ε₂ of 39 that is too damped to count as a plasmon. The lowest zero that is sharp, or has little loss, is the plasmon at 11.71 eV.", "Up to 8 eV, the mean ε₂ of the transitions between bands has local peaks of 68 at 1.1 eV and 9.1 at 4.5 eV. It is already over 1 at 0.3 eV, the lowest energy that is looked at, so no onset is given. A clear window, in which it stays under 1 just above the plasmon, is looked for only where the plasmon lies under 5 eV.", "Between 0.5 and 5 eV, a small sphere of it in water absorbs with its most prominent peak at 3.56 eV, where its cross-section for each volume is 57 μm² per μm³ and ε is −2.0 + 6.2i. The sphere's plasmon needs ε₁ near −3.5 and a small ε₂.", "From 4.01 eV to 4.18 eV, ε₁ is negative for one polarisation and positive for another. But to count as hyperbolic it has to be larger in size than ε₂ in both, and no such range is 0.05 eV wide. Within that stretch it comes nearest at 4.08 eV, where ε is −0.50 + 8.1i across c and 0.27 + 7.9i along c."]}, "run_times": {"this_property": ["r²SCAN single point with independent-particle optics (8 atoms, 7×7×7 k-mesh, 139 bands, k·p interpolation between the k-points): 1.9 min on 4 vCPUs (Intel Xeon)."]}}